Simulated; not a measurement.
{"formula": "Li2O", "space_group": "Fm-3m", "property": "the elastic constants, and the bulk, shear and Young's moduli", "method": {"name": "small strains, starting from the crystal as relaxed in LDA", "program": "our DFT code", "run_in": "LDA", "as_run": ["Our DFT code strained the relaxed crystal, in LDA."], "in_general": "The cell is strained slightly along each independent direction, its atoms are relaxed, and the elastic constants are read from the stresses, in the ground state's own method and magnetic order. The moduli are Hill's means for a dense polycrystal at 0 K. They say how a perfect crystal gives at first, and nothing of when it yields or breaks. Our DFT code, VASP or ABINIT gives the forces and stresses, and our own scripts fit the constants to them. Outside our DFT code they also relax the atoms, and they correct VASP's stress for its cutoff."}, "notes": ["Our DFT code strained the relaxed crystal, in LDA."], "values": {"bulk_modulus_in_GPa": 94, "shear_modulus_in_GPa": 80, "Young's_modulus_in_GPa": 187}, "structure": {"cell": {"a": 4.493}, "sites": [["Li", "8c", 0.25, 0.25, 0.25], ["O", "4a", 0, 0, 0]], "relaxed_in": "LDA", "starting_structure": "a measured one from the Crystallography Open Database"}, "notes_on_the_results": {"notes": ["Elastic constants in GPa (atoms relaxed under strains of about 1%): C₁₁ = 230, C₁₂ = 26.1, C₄₄ = 67.7.", "A polycrystal, by Hill's mean: bulk modulus 94.1 GPa, shear modulus 79.8 GPa, Young's modulus 187 GPa, Poisson's ratio 0.17."]}, "run_times": {"this_calculation": ["Our DFT code, LDA relaxation in a fixed cell for the elastic constants, 2 runs (3 atoms, 9×9×9 k-mesh, 3 steps): 2 to 4 s each on 4 vCPUs (Intel Xeon)."]}}